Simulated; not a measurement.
{"formula": "BaBi2O6", "space_group": "Fddd", "property": "electric field gradients and quadrupole couplings", "method": {"name": "r²SCAN", "program": "dft", "known_error": "In our tests on 74 crystals, 83 quadrupole couplings of various elements lay typically 10% from the measured ones, and within 25% four times in five, though small ones can be far off."}, "notes": ["The gradients are for atoms at rest. Vzz is the tensor's principal value of largest size. A coupling is the size of eQVzz/h, for the isotope's tabulated quadrupole moment Q (Stone, IAEA, INDC(NDS)-0833, 2021, and for Bi arXiv:2503.19488). A site's number counts its element's sites in the structure's order. The gradients are calculated with harder PAW data than usual, which can change the gradients at elements other than Bi by about a tenth.", "Spin–orbit coupling is left out, which can move the gradients at and beside Bi. In our tests it moved some heavy elements' by next to nothing, and Bi's in Bi₂Se₃ by over half.", "The remaining notes are on the crystal's structure and ground state.", "The gap in r²SCAN is typically 20 to 30% too narrow, by our tests."], "caution": "Some of these results are doubtful; see the notes after them.", "structure": {"origin_choice": 2, "cell": {"a": 7.96, "b": 8.138, "c": 19.291}, "sites": [["Ba", "8a", 0.125, 0.125, 0.125], ["Bi", "16g", 0.125, 0.125, 0.5403], ["O", "16e", 0.4572, 0.125, 0.125], ["O", "32h", 0.087, 0.3695, 0.027]], "relaxed_in": "r²SCAN", "starting_structure": "a guess, made by putting other elements into another crystal's structure, and relaxing or resizing it with learned potentials"}, "values": {"sites": {"Ba": {"Vzz_1e21_V_per_m2": -6.54, "asymmetry": 0.46, "isotope": "137Ba", "quadrupole_coupling_size_MHz": 37.3, "highest_NQR_line_MHz": 19.3}, "Bi": {"Vzz_1e21_V_per_m2": 14.1, "asymmetry": 0.75, "Vzz_axis": "at 65° to its shortest bond (to O)", "isotope": "209Bi", "quadrupole_coupling_size_MHz": 144, "highest_NQR_line_MHz": 22.9}, "O1": {"Vzz_1e21_V_per_m2": -9.61, "asymmetry": 0.91, "isotope": "17O", "quadrupole_coupling_size_MHz": 5.95, "highest_NQR_line_MHz": 1.6}, "O2": {"Vzz_1e21_V_per_m2": -10.7, "asymmetry": 0.84, "isotope": "17O", "quadrupole_coupling_size_MHz": 6.61, "highest_NQR_line_MHz": 1.79}}}, "ground_state": {"method": "r²SCAN", "program": "dft", "energy_above_hull_meV_per_atom": 24, "magnetic_order": "none"}, "notes_on_the_results": {"notes": ["By Löwdin's projections, Bi's p orbital along the axis of Vzz holds 0.55 electrons, and the two across it 0.57 each on average. These counts move charge from anions to cations, so they compare only between sites with like neighbours, and to about 0.03 electron. In our tests an imbalance of under 0.2 electron followed the gradient poorly.", "Where the asymmetry is near 1, Vzz's sign and axis say little.", "The remaining notes are on the crystal's structure and ground state.", "The crystal lies 24 meV per atom above another structure of this formula, one built by analogy with a form of SrBi₂O₆, in space group P-31m."]}, "run_times": {"this_property": ["r²SCAN single point with electric field gradients (18 atoms, 147 k-points, 800 eV cutoff): 44 s on 4 vCPUs (AMD EPYC).", "r²SCAN single point (18 atoms, 147 k-points): 26 s on 4 vCPUs (AMD EPYC).", "Together these used 4.7 vCPU-minutes."]}}